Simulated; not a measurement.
{"formula": "Ca2GaIrO6", "space_group": "P2_1/c", "property": "band gap", "method": {"name": "HSE06, without phonons or spin–orbit coupling", "program": "The DFT code (and the DFT code for the ground state's spin–orbit coupling)", "known_error": "In our one test on a magnet of a 4d or 5d metal HSE06's gap was about 2 eV wider than the measured one, and in 44 magnetic insulators of 3d metals it missed by 0.7 eV on average."}, "notes": ["Whether the gap is direct is judged in the zone of the magnetic cell, which is twice as large as the crystal's primitive cell and folds its bands.", "Spin–orbit coupling, which is left out, may change this gap.", "An atomic sphere holds only a third to three quarters of a 4d or 5d ion's spin.", "The remaining notes are on the crystal's structure and ground state.", "The magnetic orders were compared without spin–orbit coupling, which is strong on Ir, and can change which is lowest.", "r²SCAN can choose the wrong magnetic order, or give one to a crystal that really has none."], "caution": "Some of these results are doubtful; see the notes after them.", "structure": {"cell": {"a": 5.357, "b": 5.471, "c": 9.36, "beta": 125.3}, "sites": [["Ca", "4e", 0.2593, 0.0529, 0.7476], ["Ga", "2a", 0, 0, 0], ["Ir", "2d", 0.5, 0, 0.5], ["O", "4e", 0.1578, 0.0234, 0.247], ["O", "4e", 0.2498, 0.7072, 0.0489], ["O", "4e", 0.3481, 0.21, 0.0431]], "relaxed_in": "r²SCAN", "starting_structure": "a calculated one from the Alexandria database"}, "values": {"band_gap_eV": 1.45, "gap_type": "indirect, but nearly direct", "least_direct_gap_eV": 1.48, "band_gap_with_spin_orbit_eV": null, "sizes_of_the_largest_moments_within_atomic_spheres_μB": {"Ir": 0.88, "O": 0.18}}, "ground_state": {"method": "r²SCAN", "program": "The DFT code, and the DFT code for spin–orbit coupling, in r²SCAN's locally collinear form", "energy_above_hull_meV_per_atom": 29, "band_gap_eV": 0.26, "band_gap_with_spin_orbit_eV": 0.29, "magnetic_order": "antiferromagnetic"}, "notes_on_the_results": {"notes": ["HSE06 can hold up moments and open a false gap in a compound of a 4d or 5d metal that is really a metal, as many ruthenates and molybdates are.", "HSE06 with spin–orbit coupling isn't set up here for magnets. The change that the coupling makes in r²SCAN would leave a gap of 1.46 eV, but what it does to this partly filled shell there needn't hold in HSE06.", "The remaining notes are on the crystal's structure and ground state.", "By the formula's charges, its Ir has four 5d electrons, and in an octahedron spin–orbit coupling usually leaves such an ion with no moment (J = 0). So the real crystal may well have no moments on Ir, and no order of them. In our tests K₂OsBr₆ and Ba₂YIrO₆ kept their moments even with the coupling, though both are really non-magnetic (Warzanowski et al., doi:10.1103/PhysRevB.108.125120, 2023; and Hammerath et al., arXiv:1707.06027, 2017).", "The two runs' gaps are 0.29 eV with the coupling and 0.27 eV without it. The gap with the coupling is given as it stands, so its difference from the ground state's own gap includes the change of PAW data. With the coupling, single spins ended up to 34° from their starting order and axis, so its changes include that.", "With spin–orbit coupling, Ir's spin density can point many ways within each atom, and r²SCAN has no unique form for that. The run with it takes the locally collinear form, which follows the spin's direction at each point. The gap and Ir's spin can depend strongly on that choice, and on the code. The projected form, which is the DFT code's default and takes only the spin along one axis, tends to give narrower gaps, and the multicollinear form wider ones. None is known to be the most accurate."]}, "run_times": {"this_property": ["HSE06 single point with band energies, 2 runs (40 atoms, 16 k-points, bands at 5 k-points, spin-polarised): 2.8 to 3.2 min each on 16 vCPUs (AMD EPYC)."]}}